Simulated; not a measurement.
{"material": "amorphous As₃₉Se₅₅S₆", "family": "selector and phase-change alloys", "design": {"base": "Se", "second": "As", "second_percent": 39, "third": "S", "third_percent": 6, "fourth": null, "fourth_percent": 0}, "nominal_atomic_percent": {"As": 39.0, "S": 6.0, "Se": 55.0}, "method": "A learned potential (a NEP) cooled 6 melts of about 100 atoms (starting temperature 1200 K) at 0.7 K/ps, under 0.3 GPa, and another, PET-MAD, annealed them. r²SCAN+rVV10 then relaxed each glass's atoms and volume at 0 K. The melts were cooled under a load, which was chosen to bring six trial glasses near their measured densities. So fast a quench leaves more disorder than a real glass has, and the composition may really crystallise or unmix. VASP then calculated the cells in r²SCAN+rVV10 at one k-point, without spin. A cell counts as relaxed if no force is over 0.15 eV/Å. A learned potential proposes how the ions follow a strain or a field, and directions in which it slides are pinned. That can leave one cell's modulus a fifth too high. The moduli are Voigt's averages, an upper bound. Neighbours are counted within 0.4 Å of the sum of their covalent radii but not across four-membered rings, and their means are over the atoms. The mean bond length averages each kind of bond's median. The formation energy is from the elements' crystals and molecules, whose runs had their own cutoff and k-meshes, with no correction. The electrons' responses are plain r²SCAN's. The spectrum is of independent electrons on a finer mesh, with the empty bands raised by HSE06's shift. Tauc's line is fitted where α is 100,000 to 400,000 per cm. The index is at 1550 nm, from that spectrum alone. The index leaves out the defects' absorption, below the Tauc gap or under 0.25 eV in r²SCAN. A nearly gapless cell's index can be a fifth from the others'.", "check_against_measurements": {"summary": "Against measurements on chalcogenide films and glasses, this method's mean error, and its root-mean-square error in a change, were: density 3% low and 4% (32 cases, and 1 with no value); Young's modulus 14% low and 20% (32 cases); index 7% high and 11% (18 cases); dielectric constant κ 4% high and 24% (8 cases, and 2 with no value); Tauc gap 22% low and 29% (27 cases). Over amorphous materials of all sorts, they were 1% high and 2% for 50 bond lengths, and 1% high and 13% for 53 coordination numbers. Between like materials the Tauc gap did no better than predicting no change. There were too few cases to judge dielectric constant κ. No formation energy or thermal conductivity was compared.", "properties": {"density": {"bar": "met", "least_change_taken_as_resolved": "10%"}, "Young's modulus": {"bar": "missed, with an error in a change of 20%, against a bar of 13% and 44% for predicting no change", "least_change_taken_as_resolved": "22%"}, "refractive index": {"bar": "missed, with an error in a change of 11%, against a bar of 3.5% and 22% for predicting no change", "least_change_taken_as_resolved": "13%"}, "mean bond length": {"bar": "missed, with an error in a change of 2.7% among films, against a bar of 2% and 22% for predicting no change", "least_change_taken_as_resolved": "4%"}, "mean coordination number": {"bar": "missed, with an error in a change of 13% (15% among films), against a bar of 10% and 69% for predicting no change", "least_change_taken_as_resolved": "17%"}}, "failed": {"Tauc gap, between like materials": "an error in a change of 29%, against a bar of 9% and 24% for predicting no change"}}, "remarks": ["Tauc's line is fitted to the cells' mean r²SCAN spectrum of independent electrons, raised by that much, where α is 100,000 to 400,000 cm⁻¹."], "density_g_per_cm3": {"mean": 4.295, "standard_error": 0.031, "cells": 6}, "youngs_modulus_gpa": {"mean": 15.107, "standard_error": 0.721, "cells": 6}, "refractive_index": {"mean": 2.835, "standard_error": 0.045, "cells": 4}, "static_dielectric_constant": {"mean": 10.867, "standard_error": 0.919, "cells": 3}, "tauc_gap_ev": {"mean": 1.665, "standard_error": 0.042, "cells": 4}, "mean_coordination": {"mean": 2.403, "standard_error": 0.007, "cells": 6}, "mean_bond_length_angstrom": {"mean": 2.412, "standard_error": 0.001, "cells": 6}, "formation_energy_ev_per_atom": {"mean": -0.039, "standard_error": 0.002, "cells": 6}, "reuss_lower_bound_on_youngs_modulus_gpa": 11.933, "neighbours": {"As": {"As": {"number": 0.145, "median_distance_angstrom": 2.519}, "S": {"number": 0.295, "median_distance_angstrom": 2.277}, "Se": {"number": 2.581, "median_distance_angstrom": 2.429}}, "S": {"As": {"number": 1.917, "median_distance_angstrom": 2.277}, "Se": {"number": 0.083, "median_distance_angstrom": 2.2}}, "Se": {"As": {"number": 1.83, "median_distance_angstrom": 2.429}, "Se": {"number": 0.17, "median_distance_angstrom": 2.353}}}, "spectrum": {"note": "Near and below the gap it includes the defect states that so fast a quench leaves.", "photon_energy_ev": [0.7, 1.2, 1.7, 2.2, 2.7, 3.2, 3.7, 4.2, 4.7], "epsilon_2": [0.093, 0.774, 0.413, 2.289, 5.928, 8.465, 9.75, 10.075, 9.69]}, "notes_on_the_results": {"remarks": ["Cell 1 gave no response to a field. Its ε∞ was very uneven or far too large, as a level in the gap can make it, and is left out.", "HSE06's highest filled and lowest empty levels at Γ, which may be a defect's, lie 0.72, 1.48, 1.72, 1.89 eV apart in the cells. It puts the six levels on each side of the gap 0.51 eV further apart, on average, than r²SCAN does.", "The cells' own indices are 2.902, 2.889, 2.841, 2.702, and those cells' mean density is 4.310 g/cm³."]}, "run_times": ["melt and quench on a learned NEP in LAMMPS, and an anneal on PET-MAD-S 1.6, 6 runs (98 to 102 atoms): 740 to 1,460 s each on 4 vCPUs (AMD EPYC, Intel Xeon).", "r²SCAN+rVV10 relaxation in VASP, 6 runs (98 to 102 atoms): 590 to 2,590 s each on 16 vCPUs (AMD EPYC, Intel Xeon).", "r²SCAN response to a field in VASP, 4 runs (98 to 102 atoms): 1,636 to 4,001 s each on 16 vCPUs (AMD EPYC).", "r²SCAN+rVV10 force constants in VASP, 4 runs (98 to 102 atoms): 665 to 765 s each on 16 vCPUs (AMD EPYC).", "r²SCAN+rVV10 elastic constants in VASP, 6 runs (98 to 102 atoms): 695 to 1,268 s each on 16 vCPUs (AMD EPYC, Intel Xeon).", "HSE06 levels in VASP, 4 runs (98 to 102 atoms): 170 to 254 s each on 16 vCPUs (AMD EPYC, Intel Xeon).", "r²SCAN optical spectrum in VASP, 4 runs (98 to 102 atoms): 418 to 776 s each on 16 vCPUs (AMD EPYC, Intel Xeon)."]}